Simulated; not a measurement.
{"formula": "BaMgIn", "space_group": "Imm2", "property": "orbital make-up of the electronic states", "method": {"name": "r²SCAN, with Löwdin's projections of the states", "program": "our DFT code", "known_error": "In our tests on 61 crystals, our DFT code and VASP agreed within 0.05 eV on a centre and 1 point on a share nine times in ten, but another choice of orbitals often changes a share by 10 to 60% of itself, and typically moves a centre by 0.1 eV, or by 0.3 for an early metal's d and 0.7 for a metal's p."}, "notes": ["Our DFT code projects the states on free atoms' orbitals, made orthogonal by Löwdin's method, and our own script averages over energy, so counts and shares are approximate.", "A shell's centre is the mean energy of the middle 80% of its filled states, over all its element's atoms, and its marks are the means around their 10% and 90% points. Its count includes its share of the bonds, so a formally empty shell has one too.", "Energies are from the Fermi level, and states are counted down to −17 eV. A shell may have gaps between its marks, so its centre is a mean and needn't be a level. Weight in a distant band can pull a mark far out, and the centre too.", "Densities of states are of both spins, and are converged to about 5%, except beside narrow peaks and in dips. Those at the Fermi level are averaged over about 0.1 eV, so beside a steep edge they take in its tail.", "The rest of the states lies in shells that aren't named, such as most elements' outer s, or in no orbital, as between the atoms. Most metals' empty p shells aren't projected on, so their neighbours' counts and shares take in part of that weight.", "The empty d shell of Ba is projected on for the shares, and not for the counts.", "The d shell of Ba is wide enough to take in part of the neighbours' states, so its weight at the Fermi level can be too high.", "These states are calculated without spin–orbit coupling, which would split Ba 5p and In 5p."], "caution": "The crystal's structure or ground state is in some doubt; see the notes after the results.", "structure": {"cell": {"a": 5.296, "b": 8.628, "c": 8.883}, "sites": [["Ba", "2a", 0, 0, 0], ["Ba", "2b", 0, 0.5, 0.0856], ["Mg", "4d", 0, 0.199, 0.3808], ["In", "4d", 0, 0.3131, 0.711]], "relaxed_in": "r²SCAN", "starting_structure": "a calculated one from the Open Quantum Materials Database"}, "values": {"filled_shells": {"Ba 5p": {"electrons_per_atom": 6.0, "centre_eV": -14.01, "lower_mark_eV": -14.3, "upper_mark_eV": -13.8}, "In 5s": {"electrons_per_atom": 1.6, "centre_eV": -5.18, "lower_mark_eV": -6.2, "upper_mark_eV": -2.7}, "In 5p": {"electrons_per_atom": 3.3, "centre_eV": -1.29, "lower_mark_eV": -4.0, "upper_mark_eV": -0.3}}, "states_at_the_fermi_level_per_eV_per_atom": 0.54, "mean_states_per_eV_per_atom_in_ranges_from_the_fermi_level": {"−1.5 to 0 eV": 0.68, "−0.3 to 0 eV": 0.63, "0 to 0.3 eV": 0.38, "0 to 1.5 eV": 0.59}, "shares_at_the_fermi_level_percent": {"Ba 5d": 43, "In 5p": 37, "In 5s": 1, "the rest": 19}, "states_at_the_fermi_level_per_eV_per_atom_of_its_element": {"Ba 5d": 0.7, "In 5s": 0.018, "In 5p": 0.6}}, "ground_state": {"method": "r²SCAN", "program": "our DFT code", "energy_above_hull_meV_per_atom": 33, "magnetic_order": "ferromagnetic", "kind_of_order_is_decided_in_this_method": false}, "notes_on_the_results": {"notes": ["Within 1.5 eV of the Fermi level the density of states, per eV and atom and averaged over about 0.1 eV, is highest (0.96) at −0.65 eV. It stays above half of that from −1.23 to +0.08 eV. Within 1.5 eV of the Fermi level it is lowest (0.32) at +0.25 eV.", "The remaining notes are on the crystal's structure and ground state.", "The crystal lies 33 meV per atom above another structure of this formula, one from Alexandria in space group P4/nmm.", "The magnetic order is undecided, since no order with opposed spins was tried. DFT often gives a metal weak moments that the real one lacks, so this one's may not be real."]}, "run_times": {"this_property": ["Our DFT code, r²SCAN single point with density of states, 2 runs (6 atoms, 8×8×8 k-mesh, 15×15×15 k-mesh for the density of states, spin-polarised): 2.6 min each on 16 vCPUs (Intel Xeon).", "Of these, the runs added for the analysis of the shells (methods run: r²SCAN) used 42 vCPU-minutes.", "Of these, the runs added for the analysis of the Fermi level (methods run: r²SCAN) used 42 vCPU-minutes.", "A calculation may also rest on runs that weren't added for it."]}}